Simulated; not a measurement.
{"formula": "Ti5Al2C3", "space_group": "R-3m", "property": "orbital make-up of the electronic states", "method": {"name": "r²SCAN, with Löwdin's projections of the states", "program": "our DFT code", "known_error": "In our tests on 61 crystals, our DFT code and VASP agreed within 0.05 eV on a centre and 1 point on a share nine times in ten, but another choice of orbitals often changes a share by 10 to 60% of itself, and typically moves a centre by 0.1 eV, or by 0.3 for an early metal's d and 0.7 for a metal's p."}, "notes": ["Our DFT code projects the states on free atoms' orbitals, made orthogonal by Löwdin's method, and our own script averages over energy, so counts and shares are approximate.", "A shell's centre is the mean energy of the middle 80% of its filled states, over all its element's atoms, and its marks are the means around their 10% and 90% points. Its count includes its share of the bonds, so a formally empty shell has one too.", "Energies are from the Fermi level, and states are counted down to −17 eV. A shell may have gaps between its marks, so its centre is a mean and needn't be a level. Weight in a distant band can pull a mark far out, and the centre too.", "Densities of states are of both spins, and are converged to about 5%, except beside narrow peaks and in dips. Those at the Fermi level are averaged over about 0.1 eV, so beside a steep edge they take in its tail.", "The rest of the states lies in shells that aren't named, such as most elements' outer s, or in no orbital, as between the atoms. Most metals' empty p shells aren't projected on, so their neighbours' counts and shares take in part of that weight."], "values": {"filled_shells": {"Ti 3d": {"electrons_per_atom": 2.8, "centre_eV": -2.41, "lower_mark_eV": null, "upper_mark_eV": -0.5}, "Al 3p": {"electrons_per_atom": 2.4, "centre_eV": -2.48, "lower_mark_eV": -6.2, "upper_mark_eV": -0.8}, "C 2p": {"electrons_per_atom": 3.3, "centre_eV": -3.34, "lower_mark_eV": -4.9, "upper_mark_eV": -2.1}}, "states_at_the_fermi_level_per_eV_per_atom": 0.31, "mean_states_per_eV_per_atom_in_ranges_from_the_fermi_level": {"−1.5 to 0 eV": 0.55, "−0.3 to 0 eV": 0.32, "0 to 0.3 eV": 0.31, "0 to 1.5 eV": 0.4}, "shares_at_the_fermi_level_percent": {"Ti 3d": 82, "Al 3p": 9, "C 2p": 3, "the rest": 6}, "states_at_the_fermi_level_per_eV_per_atom_of_its_element": {"Ti 3d": 0.51, "Al 3p": 0.13, "C 2p": 0.03}}, "structure": {"cell": {"a": 3.064, "c": 48.531}, "sites": [["Ti", "3a", 0, 0, 0], ["Ti", "6c", 0, 0, 0.1903], ["Ti", "6c", 0, 0, 0.2845], ["Al", "6c", 0, 0, 0.0961], ["C", "3b", 0, 0, 0.5], ["C", "6c", 0, 0, 0.36]], "relaxed_in": "r²SCAN", "starting_structure": "a calculated one from the Materials Project"}, "ground_state": {"method": "r²SCAN", "program": "our DFT code", "energy_above_hull_meV_per_atom": 0, "magnetic_order": "none"}, "notes_on_the_results": {"notes": ["Part of Ti 3d lies far down, among the s bands, which pull its lower mark down to −6.7 eV, so that isn't given as a value.", "Within 1.5 eV of the Fermi level the density of states, per eV and atom and averaged over about 0.1 eV, is highest (0.83) at −1.25 eV. It stays above half of that from −1.58 to −0.58 eV. Within 1.5 eV of the Fermi level it is lowest (0.28) at +0.30 eV."]}, "run_times": {"this_property": ["Our DFT code, r²SCAN single point with density of states (10 atoms, 13×13×13 k-mesh, 25×25×25 k-mesh for the density of states): 85 s on 16 vCPUs (Intel Xeon)."]}}